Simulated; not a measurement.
{"formula": "HgSe", "space_group": "F-43m", "property": "the optical frequencies, with the atoms that move in each", "method": {"name": "lattice dynamics at Γ, starting from the crystal as relaxed in BEEF-vdW", "program": "VASP 6.6.1", "run_in": "BEEF-vdW", "as_run": ["VASP calculated the vibrations at Γ from displacements in BEEF-vdW, for the relaxed crystal."], "in_general": "The harmonic frequencies at the zone centre of the primitive cell are calculated in the ground state's own method and magnetic order, for a metal or an insulator. They leave out the longitudinal shift, anharmonicity and the rest of the zone, so they can't show that a crystal is stable. Against 15 or more crystals' measurements, r²SCAN's and HSE06's highest frequency was typically 2 or 3% off, more if soft. Our DFT code gives the force constants, or VASP the forces on displaced atoms, from which our own scripts take them. The scripts impose the crystal's symmetry and the acoustic sum rule, and find the modes."}, "notes": ["VASP calculated the vibrations at Γ from displacements in BEEF-vdW, for the relaxed crystal."], "values": {"lowest_optical_vibration_at_Γ_in_cm⁻¹": 103, "highest_vibration_at_Γ_without_the_longitudinal_shift_in_cm⁻¹": 103}, "structure": {"cell": {"a": 6.34}, "sites": [["Hg", "4a", 0, 0, 0], ["Se", "4c", 0.25, 0.25, 0.25]], "relaxed_in": "BEEF-vdW", "starting_structure": "a measured one from the Crystallography Open Database"}, "notes_on_the_results": {"notes": ["Optical vibrations at Γ in cm⁻¹: 103 (×3). Its kinetic energy is 72% Se and 28% Hg.", "Each element's frequency in cm⁻¹, if one of its atoms moved in every primitive cell, all in step, with the other atoms held, as a root mean square over sites and directions: Hg 55 and Se 87. The root mean square of all the frequencies at Γ, with the three acoustic ones as zero, is 73 cm⁻¹."]}, "run_times": {"this_calculation": ["VASP, BEEF-vdW forces in one displaced cell for Γ phonons, 2 runs (2 atoms, 15×15×15 k-mesh): 3.2 min each on 16 vCPUs (AMD EPYC)."]}}